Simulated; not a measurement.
{"formula": "Cd0.625Sn0.375Se", "space_group": "P6_3mc", "property": "random alloy", "of": {"alloy": "Cd1-xSnxSe", "x": 0.375}, "method": {"name": "r²SCAN+rVV10 on a special quasirandom cell of 80 atoms, at 0 K and without the entropy of mixing; the gap is HSE06's without spin–orbit coupling, self-consistent on one k-point, plus what a dense mesh adds in the end members, and with degenerate band edges averaged", "program": "The DFT code, and icet 4.0 for the arrangement", "known_error": "In our tests on 14 alloys of tetrahedral semiconductors, the gap (with spin–orbit coupling, where that was calculated) was on average 0.2 eV narrower than the measured one (mostly at low temperature); and six alloys' interaction parameters lay on average 0.03 eV from those fitted to phase diagrams, usually above."}, "notes": ["The distances are means over each shared site's 4 nearest atoms in the structure that is given, and leave out any bond that the cell has formed since.", "The formation energy is relative to hcp Cd, grey Sn and trigonal Se.", "Coordinates of k are in the reciprocal axes of the conventional cell."], "caution": "Some of these results are doubtful; see the notes after them.", "values": {"band_gap_eV": 1.53, "band_gap_with_spin_orbit_eV": 1.51, "gap_type": null, "bowing_at_this_x_eV": null, "end_members_gaps_in_this_structure_eV": {"CdSe": 1.58}, "mixing_energy_meV_per_atom": 20.0, "interaction_parameter_eV_per_shared_site": 0.171, "formation_energy_eV_per_atom": -0.533, "density_g_per_cm3": 5.56, "volume_Å3_per_atom": 28.96, "volume_above_vegards_law_percent": -4.4, "mean_lengths_of_the_given_structures_bonds_Å": {"Cd–Se": 2.67, "Sn–Se": 2.92}}, "structure": {"cell": {"a": 4.5, "c": 6.644}, "sites": [[{"Cd": 0.625, "Sn": 0.375}, "2b", "1/3", "2/3", 0], ["Se", "2b", "1/3", "2/3", 0.3972]], "relaxed_in": "r²SCAN+rVV10", "starting_structure": "one between the relaxed CdSe and SnSe, both begun in the structure of CdSe, which is a measured one from the Crystallography Open Database"}, "ground_state": {"method": "r²SCAN+rVV10", "program": "dft", "energy_above_hull_meV_per_atom": 100}, "notes_on_the_results": {"notes": ["The cell didn't keep the structure that is given, since its atoms moved up to 2.0 Å from their sites and it was strained by 6%, so its values are those of a distorted form.", "The valence top has only 6% of its weight near k = (0.13, 0.12, 0) and the conduction bottom has only 24% of its weight at Γ, unlike an end member's, so the gap counts as neither direct nor indirect. It may be narrower in a larger cell.", "The gap with spin–orbit coupling is HSE06's, less the 0.02 eV that the coupling takes from r²SCAN+rVV10's gap in this cell.", "The bowing has no value, since the end members' structures differ too much. Taken as they stand, the gaps would give 3.88 eV.", "That figure is of the gap from near k = (0.13, 0.12, 0) to Γ, which is 1.99 eV in CdSe and 3.18 in SnSe.", "In the form that it relaxes to, SnSe has a gap of 0.99 eV.", "SnSe keeps this space group, but differs much from CdSe in its atoms' places or its cell's shape, and the mixing energy and Vegard's law are taken from that form.", "By a learned potential, SnSe would distort in this structure and gain 72 meV per atom. Its energy and volume leave that out, while the alloy's cell was free to distort, so the mixing energy may be too low, and the departure from Vegard's law may be the distortion's.", "Among measured and predicted phases the hull is of CdSe (P6_3mc) and SnSe (Pnma), and lies 80 meV per atom below those end members.", "The structure is the supercell's average, in CdSe's symmetry, and the atoms lie up to 1.96 Å from its sites. A learned potential took the relaxation's first steps, and DFT finished it."]}, "run_times": {"this_property": ["r²SCAN+rVV10 single point, 2 runs (4 atoms): 6 s (486 k-points) and 10 s (108 k-points, spin-polarised) on 4 vCPUs (AMD EPYC).", "r²SCAN+rVV10 relaxation (4 atoms, 108 k-points, 5 steps): 6 s on 4 vCPUs (AMD EPYC 9R45).", "r²SCAN+rVV10 single point with band energies, 2 runs (4 atoms, 108 k-points): 7 s (bands at 3 k-points) and 12 s (bands at 64 k-points) on 4 vCPUs (Intel Xeon).", "The learned potential PET-MAD, first guess at the structure, which DFT may not use (4 atoms): 13 s on 4 vCPUs (AMD EPYC).", "r²SCAN+rVV10 single point, 5 runs (4 atoms): from 8 s (100 k-points, spin-polarised) to 14 s (160 k-points) on 4 vCPUs (AMD EPYC), summing to 52 s.", "r²SCAN+rVV10 relaxation, 4 runs (4 atoms): from 7 s (100 k-points, 2 steps) to 20 s (384 k-points, 6 steps) on 4 vCPUs (AMD EPYC), summing to 60 s.", "r²SCAN+rVV10 relaxation (80 atoms, 2×2×2 k-mesh, 6 steps): 3.0 min on 16 vCPUs (AMD EPYC).", "r²SCAN+rVV10 single point with band energies, 4 runs (4 atoms): from 6 s (20 k-points, bands at 4 k-points) to 11 s (180 k-points, bands at 106 k-points) on 4 vCPUs (AMD EPYC), summing to 32 s.", "r²SCAN+rVV10 single point with band energies (80 atoms, 1 k-point, bands at 5 k-points): 59 s on 16 vCPUs (AMD EPYC).", "The learned potential PET-MAD, relaxations of the shaken end members, with the choice of their supercell (80 atoms): 2.7 min on 4 vCPUs (AMD EPYC).", "HSE06 single point with band energies, 4 runs (4 atoms, bands at 4 k-points): from 18 s (20 k-points) to 28 s (196 k-points) on 16 vCPUs (AMD EPYC), summing to 88 s.", "icet and the learned potential PET-MAD, search for a special quasirandom structure, and its relaxation to start DFT from (80 atoms): 2.4 min on 4 vCPUs (AMD EPYC).", "r²SCAN+rVV10+SOC single point with band energies, 2 runs (4 atoms, 20 k-points, bands at 4 k-points): 12 s each on 4 vCPUs (AMD EPYC).", "r²SCAN+rVV10+SOC single point with band energies (80 atoms, 1 k-point, bands at 2 k-points): 2.9 min on 16 vCPUs (AMD EPYC).", "HSE06 single point with unfolded bands (80 atoms, 1 k-point, bands at 3 k-points): 35 min on 32 vCPUs (AMD EPYC).", "Together these used 22 vCPU-hours.", "Its runs, timed or not, include those on its pure end members."]}}